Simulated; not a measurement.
{"formula": "Pt2AuZn4", "space_group": "Cmmm", "property": "plasma frequency and Fermi velocity", "method": {"name": "r²SCAN", "program": "The DFT code and BoltzTraP2 26.3.1", "known_error": "In our tests on 28 metals, its plasma frequencies missed the measured ones by 13% in the median and were mostly too high, most of all in the magnets Fe and FeSn, at 1.7 and 2.6 times the measured."}, "notes": ["BoltzTraP2 interpolated the bands from 310 irreducible k-points. The sums over the Fermi surface are at 300 K, without spin–orbit coupling. The plasma frequency is Drude's, unscreened. All electrons are taken to have one mean free path λ, which isn't calculated. Correlations that make electrons heavier are left out."], "structure": {"cell": {"a": 5.696, "b": 8.853, "c": 4.392}, "sites": [["Pt", "4i", 0, 0.2594, 0], ["Au", "2c", 0.5, 0, 0.5], ["Zn", "4f", 0.25, 0.25, 0.5], ["Zn", "4g", 0.223, 0, 0]], "relaxed_in": "r²SCAN", "starting_structure": "a calculated one from the Alexandria database"}, "values": {"plasma_frequency_eV": 5.88, "rms_fermi_velocity_1e5_m_per_s": 9.26, "resistivity_times_mean_free_path_1e-16_ohm_m2": 14.1, "lowest_plasma_frequency_eV": 3.97, "highest_plasma_frequency_eV": 7.04, "resistivity_times_mean_free_path_along_best_axis_1e-16_ohm_m2": 9.94, "resistivity_times_mean_free_path_along_worst_axis_1e-16_ohm_m2": 31.0}, "ground_state": {"method": "r²SCAN", "program": "dft", "energy_above_hull_meV_per_atom": 13, "magnetic_order": "none"}, "notes_on_the_results": {"notes": ["The plasma frequency is 7.04 eV along c, 6.20 along b and 3.97 along a, with a root mean square of 5.88. On their own k-mesh, these sums have 0.24 states per eV and atom at the Fermi level.", "The resistivity times λ is 9.94 × 10⁻¹⁶ Ω m² along c, 12.4 along b and 31.0 along a, with a harmonic mean of 14.1."]}, "run_times": {"this_property": ["r²SCAN single point with band energies (7 atoms, 420 k-points, bands at 120 k-points): 19 s on 4 vCPUs (AMD EPYC).", "r²SCAN single point with band energies, 2 runs (7 atoms, 420 k-points): 9 s (bands at 310 k-points) and 11 s (bands at 320 k-points) on 16 vCPUs (AMD EPYC).", "BoltzTraP2, band interpolation and Boltzmann transport, 2 runs (7 atoms): 9 s (3 bands, 120 irreducible k-points) and 10 s (4 bands, 310 irreducible k-points) on 4 vCPUs (AMD EPYC).", "Together these used 7.9 vCPU-minutes."]}}